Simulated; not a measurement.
{"step": "Co(iPr-amd)2* → Co(iPr-amd)* + iPr-amd*", "covered_by": "N(CH3)2*, 3 in the cell, or 2.0 a nm²", "abbreviations": {"iPr-amd": "N,N'-diisopropylacetamidinate, C8H17N2"}, "face": "CoSi₂(111)", "about": "Part of a network of reactions for the thermal atomic layer deposition of CoSi2 on itself. The slab was cut from the crystal at rev-vdW-DF2's lattice (a = 5.349 Å), and is 10.7 Å thick, with its lowest 50% of atoms held and Si outermost. In rev-vdW-DF2 it had the lowest surface energy of 18 endings of 9 low-index faces that aren't polar, each in its smallest cell, at chemical potentials midway between those of the film's equilibria with its two neighbouring solids. In rev-vdW-DF2's tests of this slab with Cl, CO and an adatom, a finer k-mesh than the energies' moved an energy of adsorption by up to 0.02 eV (1.6%), a wider cell (where the site was the same) by 0.01 eV (1.2%), and more held layers by 0.09 eV (7.5%), where the percentages are of those energies' mean size.", "method": "Plane-wave PAW DFT in our DFT code. rev-vdW-DF2 made the structures and vibrations, from starts that learned potentials proposed, and r²SCAN+rVV10, optB88-vdW and RPBE are single points on those structures. optB88-vdW is close kin to rev-vdW-DF2, so their agreement shows little. RPBE has no dispersion, so it binds large fragments too weakly, to the slab and to each other. A star marks what is adsorbed. Energies are electronic, with no zero-point energy unless they say so. PET-MAD ran with D3 dispersion. The slab is Co48Si96, with its lowest 72 atoms held, in a cell of 1.49 nm² by 32.5 Å, with a dipole correction. Its k-mesh is 2×2 shifted for structures and 3×3 shifted for energies, which are extrapolated from a Gaussian smearing of 0.2 eV. Each energy had a search for lower electronic states. rev-vdW-DF2's also tested for a magnet, and the other methods have spin only where it found one. In a bond or a structure the slab's atoms are marked (s) and the layer's (l), and z is from the slab's highest atom under the layer alone. Atoms count as bonded within 1.22 times the sum of their covalent radii plus 0.1 Å, and hollows of different stacking aren't told apart. Wavenumbers are with the slab held still, so by the reduced mass the stretch of a bond to one of its atoms is too low, by up to about half where that atom is much the lighter. The layer is held still too, so the stretch of a heavy atom's bond to one of its light atoms can be several times too low. The layer's copies are spectators, and whatever the equation names is added to them. Every structure has that same count, which stay whole on the slab but are arranged anew, and its energy is taken against the layer alone, as its own search arranged it, which needn't be the lowest way. What is added can squeeze the spectators into the rest of a small cell, which can cost more than on a wide face at this coverage. Only a metal atom that is added, bare or in a complex, may bond to spectators, and not if one of its ligands is their like. Any other bond to one counts as another species, and so as another step. Whether such a layer would form, or last at a process's temperature, isn't tested here. Each reactant and product is at its lowest found, in a cell of its own with the whole layer. But Co(iPr-amd)2* was sought by landing the free molecule, so a lower form may lie behind a barrier. A path may pass through such a form, and the values still count from the given one.", "the_layer_alone_in_rev-vdW-DF2": {"copies_by_their_bonds": {"N to 1 Co and 1 Si": 3}}, "search": "The learned potential PET-MAD began 64 scans, tried tops in 96 further arrangements of the spectators, and refined the lowest. A further search put DFT's top on the clean face among the spectators. DFT tried only the lowest few paths, and a lower one may exist. Moves between sites, of the spectators too, are taken to be faster than the step.", "known_errors": ["Against 15 barriers of small molecules on Ru, Rh, Ir and NiAl, derived from measurements (three are those of functionals that match molecular beams, one of them RPBE), the mean absolute error was 0.41 eV (46% of the mean size) in rev-vdW-DF2, 0.50 (55%) in r²SCAN+rVV10, 0.35 (39%) in optB88-vdW and 0.16 (18%) in RPBE. On average rev-vdW-DF2 put the 7 from the gas 0.56 eV (77%) too low, the 5 splittings on the surface 0.29 eV (31%) too low and the 3 recombinations 0.28 eV (22%) too high. In rev-vdW-DF2, 29 differences between them of over 0.2 eV (0.87 on average) were 58% off, and 86% had the right sign. So rev-vdW-DF2 missed our pass mark (0.2 eV and 25%, with differences under 50% off and 85% right in sign). RPBE met it. Trends between faces are barely tested. No measured case had a halogen, a precursor or a large ligand, or was on Mo or a silicide.", "In all 26 whole reactions that were checked against tabulated enthalpies (of metal halides, carbonyls and RuO₄), all four methods put the way from the gaseous precursor to the film too far uphill, by a mean 1.6 to 1.9 eV a molecule (47% to 57% of the mean size). Their spread doesn't show this error, and how it's shared among the steps is unknown.", "That check is of clean faces. Among spectators only two values were checked, water's binding among O on Ru and CO's barrier to burning among O on Rh (with 0.44 of a layer, against the measured 0.5), and the mean absolute error was 0.18 eV (20% of the mean size) in rev-vdW-DF2, 0.33 (37%) in r²SCAN+rVV10, 0.18 (21%) in optB88-vdW and 0.27 (30%) in RPBE. These are too few for a pass.", "A lower arrangement may exist. A fragment that is no step's reactant has seldom had such a start.", "Of 161 random states and tops on covered faces, a search twice as long from another seed found one lower by over 0.1 eV for 29 (18%), by 1.12 eV at most, and only a higher one for 25. It found one for 1 of the 2 that had none.", "In 14 random cases with no spin in the narrower cells, VASP's r²SCAN+rVV10 gave the saddles' heights over their two ends within 0.008 eV of this program's on average (1.0% of their mean size), and 0.04 eV at worst."], "outcome": "On the lowest proposed path DFT couldn't converge this step's saddle, so the barrier is only an estimate, which may be too high or too low. The top is no stationary point: DFT relaxed it with its reacting coordinates held where PET-MAD's path was highest, and with springs on any other bond within the adsorbate that was about to part. ", "in_rev-vdW-DF2": {"apart": {"Co(iPr-amd)2*": "it lies clear of the slab"}, "at_the_top": {"bonds_to_the_slab_Å": {"Co1–Si(s)": [2.37], "N7–Si(s)": [1.88]}, "own_bonds_Å": {"C2–C6": 1.51, "C6–N7": 1.4, "N7–C8": 1.5, "C8–C10": 1.54, "C8–C14": 1.54, "Co1–N18": 2.11, "C6–N18": 1.3, "N18–C19": 1.48, "C19–C21": 1.52, "C19–C25": 1.53, "C29–C33": 1.52, "Co1–N34": 2.08, "C33–N34": 1.33, "N34–C35": 1.46, "C35–C37": 1.54, "C35–C41": 1.54, "Co1–N45": 2.06, "C33–N45": 1.33, "N45–C46": 1.46, "C46–C48": 1.53, "C46–C52": 1.54}, "bader_charge_e": -0.52, "bader_charges_e": {"Co1": 0.78, "C2": -0.01, "C6": 0.99, "N7": -1.33, "C8": 0.31, "C10": -0.02, "C14": 0.01, "N18": -1.12, "C19": 0.34, "C21": 0.02, "C25": 0.03, "C29": 0.01, "C33": 1.02, "N34": -1.13, "C35": 0.38, "C37": 0.01, "C41": 0.01, "N45": -1.12, "C46": 0.38, "C48": 0.01, "C52": 0.01}, "work_function_eV": {"the_layer_alone": 3.8, "with_it": 3.31}, "moment_of_the_cell_μB": 2.34, "to_the_nearest_spectators_Å": ["H49–H(l) 1.92", "H9–H(l) 2.01", "C41–H(l) 2.49"]}}, "notes": ["Each method takes the free molecule at its own lowest spin, with 1 unpaired electron in rev-vdW-DF2, but 3 in r²SCAN+rVV10 and 3 in RPBE. On the surface they all began from rev-vdW-DF2's spin, so one that favours another may bind it too weakly, by up to several tenths of an eV.", "Co(iPr-amd)2* is bound differently on the clean face (Co to 1 Co and 1 Si; N to 1 Si (×2)), so the two faces' values are of unlike states.", "In RPBE the reactant lies above the free molecule at this structure, so barriers and rates from that state mean little there."], "run_times": ["a search for a fragment's layers with the learned potential PET-MAD (234 atoms): 5,157 s on 16 vCPUs (AMD EPYC).", "anneals by molecular dynamics, and relaxations with a learned potential, and not DFT (171 atoms): 37 s on one shared H100.", "relaxations with a learned potential, and not DFT (171 atoms): 1 s on one shared H100.", "rev-vdW-DF2 relaxation of a slab in our DFT code, 4 runs (171 atoms): 113 to 243 s each on 16 vCPUs (AMD EPYC, Intel Xeon).", "rev-vdW-DF2 single point on a slab in our DFT code, with a search for lower electronic states, 3 runs (171 atoms): 74 to 1,083 s each on 16 vCPUs (AMD EPYC, Intel Xeon).", "a search for a fragment's poses with the learned potential PET-MAD (199 atoms): 2,814 s on 16 vCPUs (AMD EPYC).", "a search for a step's saddles with the learned potential PET-MAD, 3 runs (199 to 226 atoms): 2,893 to 11,341 s each on 16 vCPUs (AMD EPYC, Intel Xeon).", "a search for a fragment's poses among spectators with the learned potential PET-MAD (226 atoms): 1,848 s on 16 vCPUs (AMD EPYC).", "rev-vdW-DF2 search for a saddle and its ends in our DFT code, with the learned potential PET-MAD choosing the steps (226 atoms): 9,699 s on 32 vCPUs (AMD EPYC).", "r²SCAN+rVV10 single point on a slab in our DFT code, with a search for lower electronic states (171 atoms): 585 s on 16 vCPUs (Intel Xeon).", "optB88-vdW single point on a slab in our DFT code, with a search for lower electronic states (171 atoms): 96 s on 16 vCPUs (AMD EPYC).", "RPBE single point on a slab in our DFT code, with a search for lower electronic states (171 atoms): 154 s on 16 vCPUs (Intel Xeon).", "rev-vdW-DF2 single point on a slab in our DFT code, with a search for lower electronic states (226 atoms): 789 s on 32 vCPUs (Intel Xeon).", "r²SCAN+rVV10 single point on a slab in our DFT code, with a search for lower electronic states (226 atoms): 1,249 s on 32 vCPUs (Intel Xeon).", "optB88-vdW single point on a slab in our DFT code, with a search for lower electronic states (226 atoms): 704 s on 32 vCPUs (Intel Xeon).", "RPBE single point on a slab in our DFT code, with a search for lower electronic states (226 atoms): 514 s on 32 vCPUs (Intel Xeon).", "rev-vdW-DF2 force constants of an adsorbate by finite differences in our DFT code, 10 runs (226 atoms): 1,066 to 2,047 s each on 32 vCPUs (AMD EPYC, Intel Xeon)."]}